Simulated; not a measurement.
{"formula": "KCN", "space_group": "Pmmn", "property": "the elastic constants, and the bulk, shear and Young's moduli", "method": {"name": "small strains, starting from the crystal as relaxed in BLYP", "program": "our DFT code", "run_in": "BLYP", "as_run": ["Our DFT code strained the relaxed crystal, in BLYP."], "by_quantity": ["elastic constant C₁₁, elastic constant C₁₂, elastic constant C₁₃, elastic constant C₃₃, elastic constant C₄₄, elastic constant C₆₆: BLYP; from a calculation that gave no moduli; in the model cell's axes, which needn't be the real crystal's"], "in_general": "The cell is strained slightly along each independent direction, its atoms are relaxed, and the elastic constants are read from the stresses, in the ground state's own method and magnetic order. The moduli are Hill's means for a dense polycrystal at 0 K. They say how a perfect crystal gives at first, and nothing of when it yields or breaks. Our DFT code, VASP or ABINIT gives the forces and stresses, and our own scripts fit the constants to them. Outside our DFT code they also relax the atoms, and they correct VASP's stress for its cutoff.", "caveats": ["At room temperature it is cubic, with its CN ions oriented at random. This is the ordered orthorhombic form that it takes when cold."]}, "notes": ["Our DFT code strained the relaxed crystal, in BLYP."], "caution": "Some of these results are doubtful; see the notes after them.", "values": {"bulk_modulus_in_GPa": null, "shear_modulus_in_GPa": null, "Young's_modulus_in_GPa": null}, "structure": {"origin_choice": 2, "cell": {"a": 4.308, "b": 6.351, "c": 5.373}, "sites": [["K", "2a", 0.25, 0.25, 0.2292], ["C", "2b", 0.25, 0.75, 0.3536], ["N", "2b", 0.25, 0.75, 0.1348]], "relaxed_in": "BLYP", "starting_structure": "a calculated one from the Materials Cloud three-dimensional crystals database, as copied in the data set Massive Atomic Diversity"}, "notes_on_the_results": {"notes": ["Elastic constants in GPa (atoms relaxed under strains of about 1%, x along a and y in the plane of a and b): C₁₁ = 24.0, C₁₂ = 4.4, C₁₃ = 14.0, C₂₂ = 22.9, C₂₃ = 5.7, C₃₃ = 34.1, C₄₄ = 0.4, C₅₅ = 7.6, C₆₆ = 5.0.", "Hill's mean would give a bulk modulus of 13.8 GPa and a shear modulus of 4.0 GPa. Those may be far off, and don't count as results, since the strain ε₄ costs too little to tell whether the crystal is mechanically stable."]}, "run_times": {"this_calculation": ["Our DFT code, BLYP relaxation in a fixed cell for the elastic constants, 7 runs (6 atoms, 120 k-points): from 2 s (1 step) to 21 s (7 steps) on 4 vCPUs, summing to 93 s."]}}